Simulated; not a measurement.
{"formula": "K2Ce(PO4)2", "space_group": "P2_1/c", "property": "band gap", "method": {"name": "HSE06, without phonons or spin–orbit coupling, but for the values that name the coupling", "program": "dft", "known_error": "In our three tests on gaps that end in an empty f level, HSE06 without spin–orbit coupling lay 0 to 1.1 eV above the measured optical gap."}, "notes": ["HSE06's band edges were sought on its k-mesh, at points where the ground state's bands lie at or near their edges, and where its own levels pointed to a narrower gap. So a place that symmetry doesn't fix is usually taken from those bands, and is only rough.", "The change that spin–orbit coupling makes to the gap is from HSE06 made self-consistent with it.", "Coordinates of k are in the reciprocal axes of the conventional cell."], "caution": "The crystal's structure or ground state is in some doubt; see the notes after the results.", "structure": {"cell": {"a": 7.631, "b": 10.898, "c": 9.583, "beta": 117.09}, "sites": [["K", "4e", 0.1477, 0.1278, 0.0454], ["K", "4e", 0.3339, 0.1158, 0.4558], ["Ce", "4e", 0.2562, 0.6394, 0.2806], ["P", "4e", 0.0655, 0.6383, 0.8539], ["P", "4e", 0.4642, 0.6304, 0.6375], ["O", "4e", 0.0282, 0.0203, 0.7371], ["O", "4e", 0.0347, 0.2467, 0.2457], ["O", "4e", 0.0547, 0.6426, 0.0106], ["O", "4e", 0.2446, 0.6056, 0.5284], ["O", "4e", 0.2797, 0.6486, 0.8808], ["O", "4e", 0.4381, 0.0217, 0.7498], ["O", "4e", 0.4478, 0.1434, 0.9786], ["O", "4e", 0.4934, 0.7494, 0.7319]], "relaxed_in": "r²SCAN", "starting_structure": "a calculated one from the Materials Project"}, "values": {"band_gap_eV": 3.12, "gap_type": "direct", "valence_top_at": "near k = (0.15, 0, 0.05)", "conduction_bottom_at": "near k = (0.15, 0, 0.05)", "least_direct_gap_eV": 3.12, "band_gap_with_spin_orbit_eV": 2.97, "least_direct_gap_with_spin_orbit_eV": 2.97}, "measured": ["Measured: band gap 2.46 eV (optical absorption)."], "ground_state": {"method": "r²SCAN", "program": "dft", "energy_above_hull_meV_per_atom": 0, "band_gap_eV": 1.76, "magnetic_order": "none"}, "notes_on_the_results": {"notes": ["The valence bands are as high at the zone-boundary point k = (0.5, 0.5, 0), to within 0.01 eV.", "The conduction bands are as low at the zone-boundary point k = (0.5, 0, 0), to within 0.01 eV.", "The remaining notes are on the crystal's structure and ground state.", "Learned potentials relaxed some other structures of this formula and put them higher, and DFT didn't calculate them, so one may still be lower."]}, "run_times": {"this_property": ["HSE06 single point with band energies (52 atoms, 20 k-points, bands at 8 k-points): 9.6 min on 32 vCPUs (AMD EPYC).", "HSE06 single point with band energies (52 atoms, 6 k-points, bands at 8 k-points): 7.6 min on 16 vCPUs (AMD EPYC).", "r²SCAN+SOC single point with band energies (52 atoms, 12 k-points, with a search for the band edges over many further k-points): 55 s on 16 vCPUs (AMD EPYC).", "HSE06+SOC single point with band energies (52 atoms, 6 k-points, bands at 4 k-points): 22 min on 32 vCPUs (Intel Xeon).", "Together these used 19 vCPU-hours."]}}